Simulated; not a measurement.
{"step": "Al(iPr-amd)(CH3)2* → Al(iPr-amd)(CH3)* + CH3*", "abbreviations": {"iPr-amd": "N,N'-diisopropylacetamidinate, C8H17N2"}, "face": "CoAl(110)", "about": "Part of a network of reactions for the thermal atomic layer deposition of CoAl on itself. The slab was cut from the crystal at rev-vdW-DF2's lattice (a = 2.839 Å), and is 6.2 Å thick, with its lowest 50% of atoms held and Al and Co outermost. It's the face that NiAl and RhAl have lowest in rev-vdW-DF2, and its surface energy is 5% above that of CoAl's own lowest, (210), at the middle of the film's range of chemical potentials. In rev-vdW-DF2's tests of this slab with Cl, CO and an adatom, a finer k-mesh than the energies' moved an energy of adsorption by up to 0.02 eV (0.8%), a wider cell (where the site was the same) by 0.006 eV (0.3%), and more held layers by 0.04 eV (1.9%), where the percentages are of those energies' mean size. The clean slab has no moment in rev-vdW-DF2, but r²SCAN+rVV10 has a magnetic state that is 41 meV an atom lower, which isn't used.", "method": "Plane-wave PAW DFT in our DFT code. rev-vdW-DF2 made the structures and vibrations, from starts that learned potentials proposed, and r²SCAN+rVV10, optB88-vdW and RPBE are single points on those structures. optB88-vdW is close kin to rev-vdW-DF2, so their agreement shows little, and RPBE has no dispersion, so it binds large fragments too weakly. A star marks what is adsorbed. Each fragment is alone in its cell on a clean face, where a film that grows is crowded and rough. Energies are electronic, with no zero-point energy unless they say so. The slab is Al56Co56, with its lowest 56 atoms held, in a cell of 1.60 nm² by 25 Å, with a dipole correction. Its k-mesh is 2×2 shifted for structures and 2×2 shifted for energies, which are extrapolated from a Gaussian smearing of 0.2 eV. Each energy had a search for lower electronic states. rev-vdW-DF2's also tested for a magnet, and the other methods have spin only where it found one. Wavenumbers are with the slab held still, so by the reduced mass the stretch of a bond to one of its atoms is too low, by up to about half where that atom is much the lighter. Reactants and products are each at their lowest found, and apart, from runs that aren't among those timed here. Free molecules and solids were relaxed in rev-vdW-DF2 too, in cells and meshes of their own, and each method has one cutoff for them and the slab. Atoms count as bonded within 1.22 times the sum of their covalent radii plus 0.1 Å, and hollows of different stacking aren't told apart.", "search": "The learned potential PET-MAD began 18 scans and 40 guesses with the bonds half made, and refined the lowest, which it also tried at 24 other places. Another learned potential climbed from 32 copies of the lowest tops. DFT tried 2 of the lowest paths, and a lower one may exist. Moves between sites and conformers are taken to be faster than the step. One calculator jumped between all these structures, which is the likely cause of any warning on its trajectory's energy.", "known_errors": ["Against 15 barriers of small molecules on Ru, Rh, Ir and NiAl, derived from measurements (three are those of functionals that match molecular beams, one of them RPBE), the mean absolute error was 0.41 eV (46% of the mean size) in rev-vdW-DF2, 0.50 (55%) in r²SCAN+rVV10, 0.35 (39%) in optB88-vdW and 0.16 (18%) in RPBE. On average rev-vdW-DF2 put the 7 from the gas 0.56 eV (77%) too low, the 5 splittings on the surface 0.29 eV (31%) too low and the 3 recombinations 0.28 eV (22%) too high. In rev-vdW-DF2, 29 differences between them of over 0.2 eV (0.87 on average) were 58% off, and 86% had the right sign. So rev-vdW-DF2 missed our pass mark (0.2 eV and 25%, with differences under 50% off and 85% right in sign). RPBE met it. Trends between faces are barely tested. No measured case had a halogen, a precursor or a large ligand, or was on Mo or a silicide.", "In all 26 whole reactions that were checked against tabulated enthalpies (of metal halides, carbonyls and RuO₄), all four methods put the way from the gaseous precursor to the film too far uphill, by a mean 1.6 to 1.9 eV a molecule (47% to 57% of the mean size). Their spread doesn't show this error, and how it's shared among the steps is unknown.", "A random 162 steps were searched again on PET-MAD alone, about three times as hard and from another seed. In rev-vdW-DF2 its top was over 0.1 eV lower (about 14% of a typical barrier) in 24, and that much higher in 11. Only 10 of the lower ones were converged saddles that lead to the products, and those were at most 0.5 eV lower.", "As a test of the program alone, VASP made r²SCAN+rVV10 single points on the same structures for 1099 steps of smaller fragments without spin. Its barriers differed from our DFT code's by a mean 0.004 eV (0.6% of their mean size), and by at most 0.03."], "outcome": "The top is a saddle that was converged on DFT's forces, with a negative curvature along its mode. DFT relaxations from its two sides gave the structures before and after it. Those could stop at 0.05 eV/Å, so either may be a shelf and no true minimum.", "top_above_the_reactants_eV": {"rev-vdW-DF2": 0.0, "r²SCAN+rVV10": -0.13, "optB88-vdW": 0.13, "RPBE": 0.11, "range": "0.26 eV, of values near zero (0.26 eV without RPBE)"}, "top_above_the_free_molecule_eV": {"rev-vdW-DF2": -1.36, "r²SCAN+rVV10": -1.73, "optB88-vdW": -1.28, "RPBE": 1.34, "range": "3.07 eV, 215% of their mean size (0.45 eV without RPBE)", "signs": "differ, but only by RPBE's"}, "reaction_energy_eV": {"rev-vdW-DF2": -0.85, "r²SCAN+rVV10": -0.93, "optB88-vdW": -0.76, "RPBE": -1.26, "range": "0.50 eV, 53% of their mean size (0.17 eV without RPBE)", "signs": "agree"}, "rates": {"about": "By transition-state theory, at kT/h over the highest in free energy of the top and the two sides, with no tunnelling, diffusion or count of equivalent paths. Where two fragments meet, a constant is per site, and is to be multiplied by both coverages. The adsorbate's atoms vibrate harmonically on a rigid slab, with imaginary modes and those under 50 cm⁻¹ raised to that, which understates the entropy of what is loosely bound.", "°C": [200, 300, 400], "forward": {"rev-vdW-DF2_zero_point_change_to_the_top_eV": -0.01, "rev-vdW-DF2_prefactor_over_the_top_at_300_°C_per_s": "3.1e+12", "log10_rate_constant_per_s": {"rev-vdW-DF2": [12.6, 12.6, 12.6], "r²SCAN+rVV10": [13.0, 13.1, 13.1], "optB88-vdW": [11.2, 11.4, 11.6], "RPBE": [11.4, 11.6, 11.8], "range": [1.8, 1.7, 1.5], "range_without_RPBE": [1.8, 1.7, 1.5]}}, "backward": {"rev-vdW-DF2_zero_point_change_to_the_top_eV": 0.02, "rev-vdW-DF2_prefactor_over_the_top_at_300_°C_per_s": "4.0e+11", "log10_rate_constant_per_s": {"rev-vdW-DF2": [2.4, 4.0, 5.1], "r²SCAN+rVV10": [1.9, 3.7, 5.0], "optB88-vdW": [1.9, 3.6, 4.8], "RPBE": [-3.2, -0.6, 1.2], "range": [5.6, 4.6, 3.9], "range_without_RPBE": [0.5, 0.4, 0.3]}}, "from_the_gas": {"about": "Of an ideal gas that is trapped at every collision, and then either leaves or takes this step, on 15 sites a nm².", "collisions_per_site_and_s_at_10_Pa": [5700.0, 5200.0, 4800.0], "log10_chance_per_collision": {"rev-vdW-DF2": [0.0, 0.0, 0.0], "r²SCAN+rVV10": [0.0, 0.0, 0.0], "optB88-vdW": [0.0, 0.0, -0.1], "RPBE": [-23.4, -20.8, -19.0], "range": [23.4, 20.8, 19.0], "range_without_RPBE": [0.0, 0.0, 0.1]}}}, "in_rev-vdW-DF2": {"apart": {"Al(iPr-amd)(CH3)2*": "Al to 2 Al and 1 Co; N to 1 Co; N to 1 Al", "Al(iPr-amd)(CH3)*": "Al to 1 Al and 1 Co; N to 1 Al", "CH3*": "C to 1 Al and 2 Co"}, "along_the_path": {"before": {"eV_against_the_top_on_the_structures_mesh": 0.0, "parting_Al1–C2_Å": 2.36, "bonded": "Al to 2 Al and 2 Co; C to 1 Co; N to 1 Co; N to 1 Al"}, "top": {"eV_against_the_top_on_the_structures_mesh": 0.0, "parting_Al1–C2_Å": 2.45, "bonded": "Al to 2 Al and 2 Co; C to 1 Co; N to 1 Co; N to 1 Al"}, "after": {"eV_against_the_top_on_the_structures_mesh": -0.31, "parting_Al1–C2_Å": 3.49, "bonded": "Al to 2 Al and 2 Co; C to 1 Al and 2 Co; H to 1 Co; N to 1 Co; N to 1 Al"}}, "at_the_top": {"bonds_to_the_slab_Å": {"Al1–Co(s)": [2.38, 2.51], "Al1–Al(s)": [2.65, 2.94], "C2–Co(s)": [2.1], "N15–Co(s)": [2.07], "N26–Al(s)": [2.14]}, "own_bonds_Å": {"Al1–C2": 2.45, "Al1–C6": 1.98, "C10–C14": 1.51, "C14–N15": 1.31, "N15–C16": 1.51, "C16–C18": 1.52, "C16–C22": 1.54, "Al1–N26": 2.08, "C14–N26": 1.41, "N26–C27": 1.52, "C27–C29": 1.54, "C27–C33": 1.52}, "bader_charge_e": -0.12, "bader_charges_e": {"Al1": 2.0, "C2": -0.43, "C6": -0.7, "C10": 0.01, "C14": 0.93, "N15": -1.11, "C16": 0.28, "C18": 0.02, "C22": 0.01, "N26": -1.41, "C27": 0.3, "C29": 0.01, "C33": 0.01}, "work_function_eV": {"clean": 5.01, "with_it": 3.84}, "d_band_centre_of_the_bonded_atoms_when_clean_eV": -0.72, "largest_move_of_a_slab_atom_Å": 0.21, "wavenumbers_cm-1": "14i 59 63 82 93 110 118 138 148 152 156 167 176 183 191 199 201 207 223 229 252 260 268 272 292 328 346 380 399 405 428 446 520 577 602 608 624 648 662 692 700 757 762 855 884 899 908 922 941 953 987 1009 1082 1093 1100 1117 1134 1140 1177 1208 1229 1239 1251 1287 1334 1338 1347 1351 1361 1367 1371 1391 1394 1396 1403 1412 1412 1421 1427 1434 1442 1457 1458 1466 1508 2554 2734 2804 2863 2888 2897 2916 2931 2935 2954 2957 2963 2986 2993 2995 2997 3008 3009 3010 3014 3037 3044 3142", "structure_Å": "Al1 0.00 0.00 1.87; C2 -2.27 -0.90 1.94; H3 -2.91 -0.04 2.24; H4 -1.62 -1.04 2.83; H5 -2.92 -1.80 2.02; C6 -0.13 1.13 3.49; H7 0.84 1.62 3.68; H8 -0.85 1.95 3.29; H9 -0.45 0.63 4.42; C10 2.37 -1.43 4.24; H11 3.30 -0.95 4.54; H12 1.54 -0.81 4.59; H13 2.32 -2.39 4.77; C14 2.27 -1.66 2.76; N15 3.31 -1.75 1.96; C16 4.68 -1.45 2.51; H17 5.31 -1.40 1.59; C18 5.24 -2.62 3.31; H19 5.12 -3.57 2.76; H20 6.32 -2.46 3.48; H21 4.75 -2.73 4.29; C22 4.90 -0.08 3.19; H23 5.89 0.29 2.89; H24 4.90 -0.13 4.29; H25 4.15 0.66 2.87; N26 0.97 -1.80 2.24; C27 0.15 -2.87 2.92; H28 -0.73 -2.96 2.25; C29 -0.40 -2.61 4.33; H30 -1.30 -3.23 4.46; H31 -0.70 -1.56 4.50; H32 0.30 -2.89 5.12; C33 0.87 -4.21 2.88; H34 1.18 -4.46 1.84; H35 0.21 -5.02 3.23; H36 1.79 -4.21 3.50; Al(s) -1.42 1.68 -0.08; Al(s) 0.93 -1.73 0.10; Co(s) -1.46 -0.83 0.01; Co(s) 0.89 0.80 -0.18; Co(s) 3.31 -2.41 0.00"}}, "notes": ["Whatever has over nine atoms other than H is in a wider cell than the rest. Each energy is taken against its own cell's clean slab.", "In RPBE the reactant lies above the free molecule at this structure, so that method's rates here mean little.", "No barrier was sought between the gas and its adsorbed state.", "In r²SCAN+rVV10 the top lies below the reactants or the products, so the barrier is only the rise to the higher of those."], "run_times": ["a search for a fragment's poses with the learned potential PET-MAD (148 atoms): 2,659 s on 16 vCPUs (Intel Xeon).", "a search for a step's saddles with the learned potential PET-MAD (148 atoms): 2,281 s on 16 vCPUs (Intel Xeon).", "rev-vdW-DF2 search for a saddle and its ends in our DFT code, with the learned potential PET-MAD choosing the steps, 2 runs (148 atoms): 275 to 6,639 s each on 16 vCPUs (Intel Xeon).", "rev-vdW-DF2 relaxation of a slab in our DFT code (112 atoms): 90 s on 16 vCPUs (AMD EPYC).", "rev-vdW-DF2 single point on a slab in our DFT code, with a search for lower electronic states, 3 runs (112 to 148 atoms): 39 to 3,809 s each on 16 vCPUs (AMD EPYC).", "r²SCAN+rVV10 single point on a slab in our DFT code, with a search for lower electronic states, 2 runs (112 to 148 atoms): 229 to 718 s each on 16 vCPUs (AMD EPYC, Intel Xeon).", "optB88-vdW single point on a slab in our DFT code, with a search for lower electronic states, 2 runs (112 to 148 atoms): 59 s each on 16 vCPUs (AMD EPYC).", "RPBE single point on a slab in our DFT code, with a search for lower electronic states, 2 runs (112 to 148 atoms): 37 to 53 s each on 16 vCPUs (AMD EPYC, Intel Xeon).", "searches for saddles and their ends with a learned potential, and not DFT (148 atoms): 32 s on one shared H100.", "rev-vdW-DF2 force constants of an adsorbate by finite differences in our DFT code, 6 runs (148 atoms): 842 to 3,233 s each on 16 vCPUs (AMD EPYC, Intel Xeon)."]}